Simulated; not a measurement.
{"formula": "Na2RuH2F8", "space_group": "C2/m", "property": "electric field gradients and quadrupole couplings", "method": {"name": "r²SCAN", "program": "dft", "known_error": "In our tests on 74 crystals, none a known magnet or with a U, 83 quadrupole couplings lay typically 10% from the measured ones, but small ones can be far off, and in four salts with nearly degenerate d orbitals Fe's Mössbauer splittings were mostly 1.6 to 3 times too large."}, "notes": ["The gradients are for atoms at rest. Vzz is the tensor's principal value of largest size. A coupling is the size of eQVzz/h, for the isotope's tabulated quadrupole moment Q (Stone, IAEA, INDC(NDS)-0833, 2021). A site's number counts its element's sites in the structure's order.", "The gradients are those of the magnetic state, whose order, uneven filling of the orbitals or slight distortion can give a site a gradient or an asymmetry that the structure's symmetry forbids. Where it makes a site's atoms differ, the largest is given. An NQR line leaves out the hyperfine field of that order, which would split it.", "Our tests had no ²H.", "The remaining notes are on the crystal's structure and ground state.", "r²SCAN can choose the wrong magnetic order, or give one to a crystal that really has none."], "caution": "Some of these results are doubtful; see the notes after them.", "values": {"sites": {"Na": {"Vzz_1e21_V_per_m2": 0.33, "asymmetry": 0.93, "Vzz_axis": "at 42° to its shortest bond (to F)", "isotope": "23Na", "quadrupole_coupling_size_MHz": 0.818, "highest_NQR_line_MHz": 0.464}, "Ru": {"Vzz_1e21_V_per_m2": 22.5, "asymmetry": 0.41, "isotope": "101Ru", "quadrupole_coupling_size_MHz": 250, "highest_NQR_line_MHz": 72.8}, "H": {"Vzz_1e21_V_per_m2": 3.22, "asymmetry": 0.0, "isotope": "2H", "quadrupole_coupling_size_MHz": 0.223, "highest_NQR_line_MHz": 0.167}, "F1": {"Vzz_1e21_V_per_m2": 14.3, "asymmetry": 0.34}, "F2": {"Vzz_1e21_V_per_m2": 20.7, "asymmetry": 0.06}, "F3": {"Vzz_1e21_V_per_m2": 13.3, "asymmetry": 0.09}}}, "structure": {"cell": {"a": 7.397, "b": 8.005, "c": 5.46, "beta": 114.35}, "sites": [["Na", "4g", 0, 0.2647, 0], ["Ru", "2c", 0, 0, 0.5], ["H", "4i", 0.3525, 0, 0.2766], ["F", "4i", 0.1447, 0, 0.2693], ["F", "4i", 0.4672, 0, 0.2361], ["F", "8j", 0.1671, 0.1661, 0.7379]], "relaxed_in": "r²SCAN", "starting_structure": "a guess, made by putting other elements into another crystal's structure, and relaxing or resizing it with learned potentials"}, "ground_state": {"method": "r²SCAN", "program": "dft", "energy_above_hull_meV_per_atom": 0, "magnetic_order": "antiferromagnetic", "kind_of_order_is_decided_in_this_method": false}, "notes_on_the_results": {"notes": ["Where the asymmetry is near 1, Vzz's sign and axis say little.", "The remaining notes are on the crystal's structure and ground state.", "The magnetic order is undecided, since the lowest states are too close to rank with confidence.", "The gap depends on the order: in r²SCAN and on the same k-points, another state, with a net moment of 2.0 μB per formula unit, has a gap that is 0.08 eV narrower.", "Without a U, the gap in r²SCAN of a compound with moments on an open d shell can be several times too narrow.", "The ground state leaves out spin–orbit coupling, which is strong on Ru, and can change or remove the moments, and with them the order and any gap."]}, "run_times": {"this_property": ["r²SCAN single point with electric field gradients (26 atoms, 147 k-points, spin-polarised): 58 s on 16 vCPUs (Intel Xeon)."]}}